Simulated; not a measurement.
{"formula": "SrMgCuGa2", "space_group": "Imm2", "property": "orbital make-up of the electronic states", "method": {"name": "r²SCAN, with Löwdin's projections of the states", "program": "our DFT code", "known_error": "In our tests on 61 crystals, our DFT code and VASP agreed within 0.05 eV on a centre and 1 point on a share nine times in ten, but another choice of orbitals often changes a share by 10 to 60% of itself, and typically moves a centre by 0.1 eV, or by 0.3 for an early metal's d and 0.7 for a metal's p."}, "notes": ["Our DFT code projects the states on free atoms' orbitals, made orthogonal by Löwdin's method, and our own script averages over energy, so counts and shares are approximate.", "A shell's centre is the mean energy of the middle 80% of its filled states, over all its element's atoms, and its marks are the means around their 10% and 90% points. Its count includes its share of the bonds, so a formally empty shell has one too.", "Energies are from the Fermi level, and states are counted down to −12 eV, or −17 for Ga 4s and Ga 4p. A shell may have gaps between its marks, so its centre is a mean and needn't be a level. Weight in a distant band can pull a mark far out, and the centre too.", "Densities of states are of both spins, and are converged to about 5%, except beside narrow peaks and in dips. Those at the Fermi level are averaged over about 0.1 eV, so beside a steep edge they take in its tail.", "The rest of the states lies in shells that aren't named, such as most elements' outer s, or in no orbital, as between the atoms. Most metals' empty p shells aren't projected on, so their neighbours' counts and shares take in part of that weight.", "The empty d shell of Sr is projected on for the shares, and not for the counts.", "The d shell of Sr is wide enough to take in part of the neighbours' states, so its weight at the Fermi level can be too high."], "values": {"filled_shells": {"Cu 3d": {"electrons_per_atom": 9.8, "centre_eV": -3.07, "lower_mark_eV": -3.4, "upper_mark_eV": -2.5}, "Ga 4s": {"electrons_per_atom": 1.4, "centre_eV": -6.07, "lower_mark_eV": -8.4, "upper_mark_eV": -1.9}, "Ga 4p": {"electrons_per_atom": 2.8, "centre_eV": -2.22, "lower_mark_eV": -5.8, "upper_mark_eV": -0.4}}, "states_at_the_fermi_level_per_eV_per_atom": 0.46, "mean_states_per_eV_per_atom_in_ranges_from_the_fermi_level": {"−1.5 to 0 eV": 0.48, "−0.3 to 0 eV": 0.53, "0 to 0.3 eV": 0.39, "0 to 1.5 eV": 0.31}, "shares_at_the_fermi_level_percent": {"Ga 4p": 48, "Sr 4d": 27, "Cu 3d": 4, "Ga 4s": 3, "the rest": 18}, "states_at_the_fermi_level_per_eV_per_atom_of_its_element": {"Sr 4d": 0.62, "Cu 3d": 0.093, "Ga 4s": 0.039, "Ga 4p": 0.54}}, "structure": {"cell": {"a": 4.324, "b": 4.382, "c": 11.047}, "sites": [["Sr", "2a", 0, 0, 0], ["Mg", "2b", 0, 0.5, 0.2478], ["Cu", "2a", 0, 0, 0.6161], ["Ga", "2a", 0, 0, 0.3932], ["Ga", "2b", 0, 0.5, 0.7443]], "relaxed_in": "r²SCAN", "starting_structure": "a calculated one from the Alexandria database"}, "ground_state": {"method": "r²SCAN", "program": "our DFT code", "energy_above_hull_meV_per_atom": 78, "magnetic_order": "none"}, "notes_on_the_results": {"notes": ["Within 1.5 eV of the Fermi level the density of states, per eV and atom and averaged over about 0.1 eV, is highest (0.58) at −0.25 eV. It stays above half of that from −2.18 to +1.13 eV, which reaches beyond those 1.5 eV. Within 1.5 eV of the Fermi level it is lowest (0.18) at the upper end of that range."]}, "run_times": {"this_property": ["Our DFT code, r²SCAN single point with density of states, 2 runs (5 atoms, 9×9×9 k-mesh, 16×16×16 k-mesh for the density of states): 30 to 35 s each on 16 vCPUs (AMD EPYC).", "Of these, the runs added for the analysis of the shells (methods run: r²SCAN) used 8.0 vCPU-minutes.", "Of these, the runs added for the analysis of the Fermi level (methods run: r²SCAN) used 9.3 vCPU-minutes.", "A calculation may also rest on runs that weren't added for it."]}}